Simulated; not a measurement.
{"step": "Si–H–Si → Si–Si + H on a nearby anion, in a cell of charge +1", "site": "a vacancy of O", "place": "0.0 Å into the Si from interface 1, Si(001) under SiO₂", "stack": "SiO₂ on Si(001)", "series": ["the reactions of one O vacancy (at O189, a vacancy of O) in a stack of SiO₂ on Si(001), by the reagent", "the step Si–H–Si → Si–Si + H on a nearby anion, in a cell of charge +1, at the O vacancy of amorphous SiO₂ in a stack of SiO₂ on Si(001), by its depth at interface 1, Si(001) under SiO₂"], "model": "The clean cell has 258 atoms and is 12.2 × 12.2 Å in the plane. It repeats 18 Å of Si and 12 Å of amorphous SiO₂, with no vacuum. In the plane the Si has r²SCAN's lattice constant (a = 5.444 Å). The film is one small, fully bonded network of about 2.3 g/cm³, which stands in for the glass. The channel's atoms with one, two and three bonds to O number 2, 6 and 2 at interface 1, and 4, 5 and 2 at interface 2. The cell is one of 48 networks that were annealed by switching bonds under a model of springs, with six H atoms on chosen sorts of site. The learned potential PET-MAD relaxed the lowest, and r²SCAN chose among eight for a low energy, a clean gap, a small field in the channel and a usual density. The cell was aged until 47 anneals and pushes with PET-MAD proposed nothing that r²SCAN put 0.01 eV lower. r²SCAN then relaxed its atoms and its period. A real interface has many local structures, and this is only one.", "method": "Plane-wave PAW DFT in our DFT code, with waves that fade out about a cutoff of 510 eV and end at 561, the one k-point (¼, ¼, ¼) and 0.01 eV of Gaussian smearing. A model of springs sketched routes for this step, with its possible partners and the sides from which they meet. A learned potential followed those, and proposed 4 routes. The meta-GGA r²SCAN took a single point at each one's top, and relaxed the ends of the lowest 3, with all atoms free in a fixed lattice. It ran a climbing-image nudged elastic band of five inner images on 1 of them. The screened hybrid HSE06 then relaxed that route's ends and band again. The values in the double range-separated hybrid HISS are single points on HSE06's structures. A charge's periodic images are removed by this study's own solution of Komsa and Pasquarello's model for layered dielectrics. A band edge is the bulk's in the same functional, lined up by the potential in its layer. Every functional's start, top and end were solved with a search for lower electronic states. This is one step at one site of one model, and another mechanism can be lower. The energies have no vibrations, tunnelling or temperature.", "known_errors": "Against 10 measured activation energies of H₂'s reaction with dangling bonds and of the H's loss, with zero-point terms, HSE06 was 0.35 eV off on average (16% of their size). That missed our marks, but beat predicting no change between like cases. The others' mean misses were: HISS 0.36 eV (17%), r²SCAN 0.39 eV (18%). At the Si and Ge of a channel, its barriers counted from H₂ in the gas were on average 0.33 eV too low (21%), and its energies to free an H atom 0.48 eV too high (18%). Some of the measured barriers count from H₂ dissolved in the oxide, which could move that first error by 0.1 eV (6%) either way. Those are all in Si, SiGe, SiC or SiO₂, and no other material's, passivant's or step's energy was checked. In 162 cases drawn at random, a wider search from another seed found a top over 0.1 eV lower in r²SCAN for 11, by up to 1.05 eV (65% of its barrier). In 124 cases, VASP's r²SCAN barrier on the same structures differed by 0.01 eV on average (0.9%).", "notes": ["In HSE06 the path passes a well of at least 1.23 eV, so it is more than one step, and only one of its tops was climbed.", "In r²SCAN the path passes a well of at least 0.78 eV, so it is more than one step, and only one of its tops was climbed."], "conventions": "The reaction energy is the end's less the start's. Each is this route's own local minimum, with the reactants or the products side by side, and their lowest form can lie well under it. Atoms keep their numbers in the clean stack, but for added ones and the site's own H, which follow those, and z runs across the layers. Each near atom is given in one periodic image, so a bond may cross the cell's edge. An IAO charge is an atom's charge in our DFT code's intrinsic atomic orbitals. This thin cell's gap is wider than the bulk's, so it can hold a carrier on atoms that it would leave in a thick layer.", "bonds_in_HSE06": {"broken": ["Si121–H259", "Si158–H259"], "formed": ["Si121–Si158", "O238–H259"]}, "barrier_eV": {"HSE06": 1.49, "HISS": 1.71, "r²SCAN": 1.5}, "reverse_barrier_eV": {"HSE06": 1.22, "HISS": 1.37, "r²SCAN": 1.08}, "reaction_energy_eV": {"HSE06": 0.28, "HISS": 0.34, "r²SCAN": 0.42}, "agreement_of_the_functionals": {"spread_of_the_barrier": "0.22 eV, or 15% of HSE06's barrier", "all_give_the_reaction_energy_one_sign": true}, "paths": {"HSE06": {"distance_along_it_angstrom": [0.0, 1.6, 2.79, 4.6, 6.27, 7.34, 8.4], "uncorrected_energy_eV": [0.0, 1.38, 0.21, 0.15, 1.51, 0.73, 0.26], "lengths_angstrom": {"Si121–Si158": [3.04, 2.62, 2.36, 2.37, 2.35, 2.36, 2.37], "Si121–H259": [1.66, 1.54, 1.68, 3.12, 2.4, 2.92, 3.57], "Si158–H259": [1.58, 1.98, 2.89, 3.86, 2.42, 2.23, 2.37], "O238–H259": [2.51, 2.19, 2.8, 3.1, 1.38, 0.98, 1.01]}}, "r²SCAN": {"distance_along_it_angstrom": [0.0, 1.83, 2.79, 4.58, 6.36, 7.47, 8.51], "uncorrected_energy_eV": [0.0, 0.93, 0.3, 0.15, 1.51, 0.82, 0.4], "lengths_angstrom": {"Si121–Si158": [3.04, 2.42, 2.36, 2.37, 2.35, 2.36, 2.37], "Si121–H259": [1.66, 1.59, 1.69, 3.16, 2.34, 2.99, 3.58], "Si158–H259": [1.58, 2.25, 2.86, 3.92, 2.38, 2.25, 2.37], "O238–H259": [2.5, 2.36, 2.72, 3.15, 1.36, 0.98, 1.01]}}}, "hydrogen's_vibrations_in_r²SCAN": {"moving_atoms_with_all_others_held": ["H259"], "harmonic_modes_per_cm": {"start": [768, 1073, 1925], "top": ["1054i", 742, 1047], "end": [743, 1238, 2791]}, "zero_point_energy_to_add_eV": {"barrier": {"H": -0.123, "D": -0.087}, "reverse_barrier": {"H": -0.185, "D": -0.131}, "reaction_energy": {"H": 0.062, "D": 0.044}}}, "rates": {"about": "Estimates as (kT/h) exp(−barrier/kT), with any zero-point term above, and with no entropy or tunnelling. They are for atoms that already lie as at that end, so the supply of a reactant isn't in them. A barrier under 0.15 eV has none, nor has a path with no top between its ends, or an end that is held or that lies over a dip. The isotope ratio is from the harmonic partition functions of the modes above. An error of 0.1 eV is a factor of 18 at 125 °C, and of 6 at 400 °C.", "forward at 125 °C": {"log10_per_second": {"HSE06": -4.4, "HISS": -7.2, "r²SCAN": -4.5}, "spread_in_decades": 2.8, "rate_over_that_with_D_for_every_moving_H": 2.8}, "forward at 400 °C": {"log10_per_second": {"HSE06": 2.9, "HISS": 1.3, "r²SCAN": 2.8}, "spread_in_decades": 1.6, "rate_over_that_with_D_for_every_moving_H": 1.9}, "reverse at 125 °C": {"log10_per_second": {"HSE06": -0.2, "HISS": -2.1, "r²SCAN": 1.6}, "spread_in_decades": 3.7, "rate_over_that_with_D_for_every_moving_H": 4.8}, "reverse at 400 °C": {"log10_per_second": {"HSE06": 5.4, "HISS": 4.3, "r²SCAN": 6.4}, "spread_in_decades": 2.1, "rate_over_that_with_D_for_every_moving_H": 2.5}}, "electrons_in_HSE06": {"gap of Si, eV": 1.13, "start": {"iao_charges": {"H259": -0.21, "Si158": 1.75, "Si121": 0.81, "O238": -0.92}, "localised orbitals over the valence edge of Si": [{"eV": 1.17, "spin": "both", "filling": 0.0, "largest_shares": {"Si121": 0.14, "H259": 0.06, "Si104": 0.03, "Si110": 0.03}}]}, "top": {"iao_charges": {"H259": 0.21, "Si158": 1.44, "Si121": 0.53, "O238": -0.83}, "localised orbitals over the valence edge of Si": [{"eV": 1.17, "spin": "both", "filling": 0.0, "largest_shares": {"H259": 0.11, "Si129": 0.11, "Si119": 0.07, "Si118": 0.06}}]}, "end": {"iao_charges": {"H259": 0.4, "Si158": 1.42, "Si121": 0.51, "O238": -0.77}}}, "ends_in_HSE06": {"start": [{"atom": "H259", "bonds_angstrom": {"Si158": 1.58, "Si121": 1.66}, "bond_angles_degrees": [139.7]}, {"atom": "Si158", "bonds_angstrom": {"O225": 1.575, "O197": 1.577, "H259": 1.58, "O238": 1.58}, "bond_angles_degrees": [97.5, 104.9, 106.0, 114.5, 114.6, 116.4]}, {"atom": "Si121", "bonds_angstrom": {"O196": 1.618, "H259": 1.66, "Si114": 2.336, "Si119": 2.398}, "bond_angles_degrees": [94.0, 95.3, 108.8, 115.1, 115.3, 121.5]}, {"atom": "O238", "bonds_angstrom": {"Si158": 1.58, "Si153": 1.636}, "bond_angles_degrees": [146.1]}], "end": [{"atom": "H259", "bonds_angstrom": {"O238": 1.011}}, {"atom": "Si158", "bonds_angstrom": {"O225": 1.591, "O197": 1.595, "O238": 1.759, "Si121": 2.366}, "bond_angles_degrees": [101.0, 102.7, 102.9, 111.9, 117.5, 117.6]}, {"atom": "Si121", "bonds_angstrom": {"O196": 1.64, "Si158": 2.366, "Si114": 2.368, "Si119": 2.437}, "bond_angles_degrees": [97.0, 106.3, 106.6, 109.0, 117.7, 120.8]}, {"atom": "O238", "bonds_angstrom": {"H259": 1.011, "Si153": 1.725, "Si158": 1.759}, "bond_angles_degrees": [102.6, 114.8, 135.1]}]}, "near_atoms_in_HSE06_angstrom": {"start": {"H259": [2.09, 1.25, 0.33], "O238": [-0.11, 0.95, 1.49], "Si119": [0.32, -0.66, -1.74], "Si129": [-1.71, -0.84, -0.48], "O216": [-1.38, -1.32, 1.05], "Si121": [2.31, -0.18, -0.49], "Si153": [-0.88, -0.3, 2.2], "Si158": [1.18, 1.86, 1.47], "O202": [-2.27, 0.68, -0.23], "O196": [2.69, -1.01, 0.85], "O222": [0.22, -1.02, 3.08], "O197": [0.97, 3.29, 0.84], "Si126": [-2.61, 2.21, -0.73], "O203": [-2.08, 0.31, 3.05], "O225": [2.07, 1.85, 2.78], "Si120": [-0.85, 3.01, -1.98], "Si130": [0.74, 4.04, -0.61], "O195": [-2.68, 3.25, 0.52], "Si166": [3.24, -2.3, 1.69], "Si114": [4.13, 0.57, -1.75], "O256": [2.89, -3.59, 0.8], "Si102": [3.36, 2.33, -3.16], "Si165": [2.2, 2.54, 4.26], "Si111": [2.72, 4.19, -1.88], "O243": [0.81, 3.23, 4.64], "Si104": [4.66, -1.36, -3.06], "O183": [4.7, 4.01, 0.76]}, "top, those over 0.1 Å from the start": {"H259": [0.0, 0.0, 0.0], "O238": [-0.08, 0.67, 1.2], "Si119": [0.42, -0.56, -1.65], "Si129": [-1.84, -0.83, -0.46], "O216": [-1.59, -1.38, 1.07], "Si121": [2.38, 0.12, -0.26], "Si153": [-0.94, -0.38, 2.18], "Si158": [1.34, 1.59, 1.23], "O202": [-2.37, 0.69, -0.22], "O196": [2.81, -1.02, 0.84], "O222": [0.17, -1.12, 3.03], "O197": [0.99, 3.08, 0.75], "O203": [-2.0, 0.42, 3.04], "O225": [1.84, 1.62, 2.75], "Si165": [2.09, 2.45, 4.13]}, "end, those over 0.1 Å from the start": {"H259": [-0.96, 1.24, 0.84], "O238": [-0.29, 1.02, 1.56], "Si121": [2.23, 0.04, -0.25], "Si153": [-0.95, -0.41, 2.27], "Si158": [1.33, 1.63, 1.26], "O202": [-2.08, 0.8, -0.19], "O197": [1.01, 3.09, 0.7], "O203": [-2.13, 0.19, 3.13], "O225": [1.96, 1.69, 2.72], "Si114": [4.03, 0.61, -1.67], "Si165": [2.13, 2.46, 4.16]}}, "run_times": ["r²SCAN relaxation in our DFT code (258 atoms): 66 s on 16 vCPUs (AMD EPYC).", "r²SCAN single point with a search for lower states in our DFT code, 4 runs (258 atoms): 119 to 260 s each on 16 vCPUs (AMD EPYC, Intel Xeon, Intel Xeon 6975P-C).", "sketches of the reaction's routes from a model of springs: 2 s on 2 vCPUs (AMD EPYC).", "searches for saddles and their ends with a learned potential, and not DFT (258 atoms): 48 s on one shared H100.", "r²SCAN single point in our DFT code, 4 runs (258 atoms): 33 to 101 s each on 16 vCPUs (AMD EPYC, Intel Xeon).", "r²SCAN relaxation of a reaction's end in our DFT code, 6 runs (258 atoms): 146 to 229 s each on 16 vCPUs (AMD EPYC 9755, Intel Xeon, Intel Xeon 6975P-C).", "r²SCAN elastic band in our DFT code (258 atoms): 1,263 s on 16 vCPUs (Intel Xeon 6975P-C).", "HSE06 relaxation in our DFT code (258 atoms): 20 s on one H100.", "HSE06 single point with a search for lower states in our DFT code (258 atoms): 34 s on one H200.", "HSE06 relaxation of a reaction's end in our DFT code, 2 runs (258 atoms): 280 to 658 s each on 16 vCPUs (AMD EPYC, Intel Xeon).", "HSE06 elastic band in our DFT code (258 atoms): 3,932 s on 32 vCPUs (AMD EPYC 9755).", "HSE06 single point with a search for lower states in our DFT code, 3 runs (258 atoms): 34 to 36 s each on one H100.", "HISS single point with a search for lower states in our DFT code, 3 runs (258 atoms): 49 to 51 s each on one H100.", "HISS single point with a search for lower states in our DFT code (258 atoms): 60 s on one H200.", "r²SCAN displacements of hydrogen in our DFT code, 3 runs (258 atoms): 228 to 731 s each on 16 vCPUs (AMD EPYC, Intel Xeon)."]}